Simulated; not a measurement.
{"formula": "CaLaO2(O2)", "space_group": "Cm", "property": "magnetic ground state among collinear orders", "method": {"name": "r²SCAN", "program": "dft", "known_error": "On insulators without a U in our tests, it told rightly whether a magnet has a net moment or is an antiferromagnet in 124 of 135, missed measured ordered moments by 0.4 μB on average, and gave an order to 9 of 22 that really have none. Its competing phases and elements may have used one too. Put on one zero, their energies agreed within 0.13 meV per atom in nine of ten, but about one magnetic run in fifty ended in another state."}, "notes": ["The moments are spins alone, and a site's is that within a sphere whose radius is about 0.4 of its atom's shortest bond.", "A label such as O2 counts that element's sites, in the structure's order.", "Where the moments lie on non-metals, the gap in r²SCAN can be far narrower than a hybrid functional's."], "caution": "Some of these results are doubtful; see the notes after them.", "structure": {"cell": {"a": 6.742, "b": 4.083, "c": 6.808, "beta": 99.55}, "sites": [["Ca", "2a", 0, 0, 0], ["La", "2a", 0.4094, 0, 0.4106], ["O", "2a", 0.0583, 0, 0.3538], ["O", "2a", 0.3554, 0, 0.0703], ["O", "2a", 0.6541, 0, 0.7702], ["O", "2a", 0.7945, 0, 0.6524]], "relaxed_in": "r²SCAN", "starting_structure": "a calculated one from the Alexandria database"}, "values": {"magnetic_order": "ferromagnetic", "kind_of_order_is_decided_in_this_method": false, "net_moment_μB_per_formula_unit": 1.0, "magnetisation_T": 0.13, "site_moments_μB": {"O2": 0.05, "O3": 0.33, "O4": 0.28}, "list_of_orders": [{"order": "parallel spins", "energy_meV_per_magnetic_atom": 0}, {"order": "spins opposed in none of the O3–O4 pairs at 3.17 Å, none at 5.72 Å and all at 5.92 Å", "energy_meV_per_magnetic_atom": 0.1}, {"order": "spins opposed in half of the O3–O4 pairs at 3.17 Å, all at 5.72 Å and all at 5.92 Å", "energy_meV_per_magnetic_atom": 0.8}, {"order": "spins opposed in half of the O3–O4 pairs at 3.17 Å, all at 5.72 Å and none at 5.92 Å", "energy_meV_per_magnetic_atom": 1.2}]}, "ground_state": {"method": "r²SCAN", "program": "dft", "energy_above_hull_meV_per_atom": 113}, "notes_on_the_results": {"notes": ["By their coarse meshes of k-points, the list's energies can be several meV off.", "The magnetic order is undecided, since the lowest states are too close to rank with confidence. One of them has opposed spins and no net moment, and the values are for another.", "This is the lowest state found from nine collinear starts. The list's distances and energies, per magnetic atom, are from rougher runs with fewer k-points, on the structure relaxed from parallel spins. With the full k-points, and relaxed only where that promised a gain, the best other state lies 0.1 meV per magnetic atom higher. The gap depends on the order: in r²SCAN and on the same k-points, another state, with opposed spins and no net moment, has a gap that is 0.18 eV wider. The list leaves out further states, from +1.2 up. The atoms that count as magnetic here are half of the O."]}}